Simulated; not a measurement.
{"formula": "Ru2CrAl", "space_group": "P4/mmm", "property": "altermagnetism and spin splitting", "method": {"name": "r²SCAN", "program": "dft", "known_error": "Its classing of a given order agreed with a second analysis for all 137 antiferromagnets in our tests, so it is as sure as the calculated order and structure."}, "notes": ["The remaining notes are on the crystal's structure and ground state.", "r²SCAN can give a metal moments that are too large, or that the real one lacks, and can choose the wrong order."], "caution": "The crystal's structure or ground state is in some doubt; see the notes after the results.", "structure": {"cell": {"a": 2.951, "c": 6.018}, "sites": [["Ru", "2g", 0, 0, 0.2467], ["Cr", "1c", 0.5, 0.5, 0], ["Al", "1d", 0.5, 0.5, 0.5]], "relaxed_in": "r²SCAN", "starting_structure": "a calculated one from the Open Quantum Materials Database"}, "values": {"is_altermagnet": false, "largest_spin_moment_within_a_sphere_μB": 1.86}, "ground_state": {"method": "r²SCAN", "program": "dft", "energy_above_hull_meV_per_atom": 0, "magnetic_order": "antiferromagnetic", "kind_of_order_is_decided_in_this_method": false}, "notes_on_the_results": {"notes": ["In the calculated order, spins are parallel out to 5.90 Å, and opposed in all of the Cr–Cr pairs at 6.02 Å and in none at 6.60 Å. The real crystal's pattern can be another.", "It isn't an altermagnet, since a translation takes one spin's atoms to the other's, which makes the two spins' bands the same at every k-point. None of the orders that were searched is one.", "The remaining notes are on the crystal's structure and ground state.", "The magnetic order is undecided, since the lowest states are too close to rank with confidence."]}}